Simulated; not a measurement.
{"formula": "FeNi2Al4", "space_group": "R-3m", "property": "altermagnetism and spin splitting", "method": {"name": "r²SCAN", "program": "dft", "known_error": "Its classing of a given order agreed with a second analysis for all 137 antiferromagnets in our tests, so it is as sure as the calculated order and structure."}, "notes": ["The remaining notes are on the crystal's structure and ground state.", "r²SCAN puts the magnetic metals Cr, Fe and Co too low in energy beside many of their compounds, so one that has been made can seem unstable, most of all where that element is among its competing phases.", "A non-collinear magnetic order, of which none was calculated, may be lower.", "r²SCAN can give a metal moments that are too large, or that the real one lacks, and can choose the wrong order."], "caution": "The crystal's structure or ground state is in some doubt; see the notes after the results.", "structure": {"cell": {"a": 4.038, "c": 19.517}, "sites": [["Fe", "3a", 0, 0, 0], ["Ni", "6c", 0, 0, 0.2537], ["Al", "6c", 0, 0, 0.129], ["Al", "6c", 0, 0, 0.3803]], "relaxed_in": "r²SCAN", "starting_structure": "a calculated one from the Alexandria database"}, "values": {"is_altermagnet": false, "largest_spin_moment_within_a_sphere_μB": 1.87}, "ground_state": {"method": "r²SCAN", "program": "dft", "energy_above_hull_meV_per_atom": 19, "magnetic_order": "antiferromagnetic"}, "notes_on_the_results": {"notes": ["In the calculated order, spins are opposed in 2/3 of the Fe–Fe pairs at 4.04 Å. The real crystal's pattern can be another.", "It isn't an altermagnet, since a translation takes one spin's atoms to the other's, which makes the two spins' bands the same at every k-point. None of the orders that were searched is one.", "The remaining notes are on the crystal's structure and ground state.", "In its magnetic order, a distortion strains the crystal by up to 1.7% and shifts atoms by up to 0.06 Å, which is averaged out in the structure that is given."]}}